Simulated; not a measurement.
{"material": "amorphous SiO₂/largely crystalline HfO₂ with an oxide layer of 75% Pa and 25% B", "family": "dipole layers between amorphous silica and largely crystalline hafnia", "design": {"dopant": "B", "codopant": "Pa", "share": 75}, "added_cations_1e14_per_cm2": {"B": 1.81, "Pa": 5.44}, "method": "Learned potentials made this structure. NEP89 quenched the two films, and PET-MAD relaxed them, and then, with every mass set to 25 u, melted the middle of the stack at 5000 K, held it at 3200 K for 4.5 ps, cooled it to 1400 K in 9 ps and then to 100 K, and relaxed it. r²SCAN at 500 eV (PAW, Γ point, dipole correction) then relaxed it for up to 12 steps, towards 0.12 eV/Å. Atoms tagged 0 stayed where the potentials put them, and those tagged 2 moved as one body. The undoped stacks' and crystalline oxides' values were calculated beforehand in the DFT code, with the same PAW files. A threshold shift is the vacuum step of a blank, which is the same stack with a layer of HfO₂, less this stack's.", "check_against_measurements": "This method missed its check: for six elements, differences between mean shifts were 0.32 V off, where 0.25 was allowed and predicting no change gives 0.44. That supports a large change's direction, and not its size. The other quantities are unchecked. No measured shift was compared for B. No measured shift was compared for Pa.", "limits": "There is no silicon channel, gate metal or fixed charge, and the layer was put at the interface by hand. The potentials have no explicit long-range electrostatics. PET-MAD's energies favour large dipoles more than r²SCAN's do, so it probably exaggerates differences between layers. The slab's free faces can set its gap. The melt's height is fixed by an assumed volume for each oxide, which the added thickness mostly repeats.", "note": "This is one small glass. Its step scatters from glass to glass by 0.6 to 1.2 V, depending on the layer, so only the mean of many is a prediction. A state's shares are as the DFT code divides it among the atoms, and another division would give other shares.", "zero_of_the_shifts": "The blank only adds HfO₂ to HfO₂, which should shift nothing, yet its vacuum step lies 0.26 ± 0.05 V from that of the stack with no layer, for an unknown cause. So the zero of these shifts is unsure by about that much, and those from the blank were mostly more negative than the measured ones. This layer's mean shift is negative from the blank and positive from the stack with no layer, so the calculation doesn't show which way it moves a threshold.", "threshold_shift_of_all_cells_V": {"mean": -0.244, "standard_error": 0.064, "cells": 126, "mean_from_the_stack_with_no_layer": 0.022}, "r2SCAN": {"vacuum_step_hafnia_less_silica_eV": -1.385, "slab_gap_eV": 2.771, "highest_filled_state_shares": {"O": 0.96, "Si": 0.0, "Hf": 0.04, "Pa": 0.0, "B": 0.0}, "lowest_empty_state_shares": {"O": 0.11, "Si": 0.0, "Hf": 0.01, "Pa": 0.88, "B": 0.0}, "threshold_shift_V": -0.29, "largest_force_left_eV_per_angstrom": 0.11, "dopants": {"B": {"effective_coordination_number": 2.99, "oxygen_bond_angstrom": 1.368, "share_of_its_oxygens_on_Si": 0.33, "share_of_its_oxygens_on_Hf": 0.33}, "Pa": {"effective_coordination_number": 4.91, "oxygen_bond_angstrom": 2.158, "share_of_its_oxygens_on_Si": 0.3, "share_of_its_oxygens_on_Hf": 0.56}}, "Si_O_Si_bridges": 42, "oxygens_on_one_Si": 12, "O_O_bonds": 0}, "structure_from_the_learned_potentials": {"cell_angstrom": [10.5, 10.5, 30.0], "elements": "O O O Si O O O Si Si Si O O O O Si O O O O O O O O O O Si Si O O O Si Si O Si O O Si O O O Si Si Si O Si O O Si O O O O O O O O Si O Si O O Si Si O Si O Si Si O Si O O O Hf O O Hf O O Hf O O O Hf O O Hf Hf Hf O O Hf Hf O O O Hf Hf O O O O O O O Hf O Hf Hf Hf O O O O O O O Hf O O Hf O O Hf O Hf O O O Hf Hf O Hf O O O O O O O O Hf Hf O Pa B O O O Pa O O O O O Pa Pa Pa O O O O B O O O O O Pa O", "tags": "10011101101011011000001010011010111000100000101001110010001011000011011122122111111212222111221121222212211112121222111122112111111121211222212111111111111111111111111111", "positions_angstrom": [[9.85, 1.206, 13.027], [8.244, 7.063, 5.341], [1.873, 1.411, 7.16], [1.768, 3.296, 11.589], [3.921, 5.259, 12.251], [2.353, 6.187, 10.292], [1.326, 9.439, 7.429], [6.511, 6.406, 10.784], [9.877, 2.714, 9.775], [7.905, 9.722, 8.636], [1.143, 4.59, 12.346], [9.821, 8.393, 6.619], [6.408, 9.485, 15.304], [2.326, 2.331, 12.766], [4.308, 3.884, 6.549], [2.479, 10.317, 12.24], [5.289, 3.503, 10.62], [9.495, 9.501, 8.966], [7.973, 9.884, 5.426], [5.726, 4.216, 5.826], [7.394, 2.097, 5.693], [3.8, 10.243, 7.654], [5.795, 2.457, 15.989], [7.485, 3.846, 7.742], [7.418, 5.897, 9.547], [7.238, 3.66, 6.13], [0.405, 1.994, 6.909], [0.678, 2.523, 10.695], [6.516, 5.296, 12.018], [1.698, 5.361, 7.896], [6.378, 9.409, 11.306], [2.68, 9.256, 8.277], [2.816, 3.732, 10.442], [3.262, 9.357, 11.251], [8.744, 2.028, 10.704], [7.784, 0.582, 7.756], [1.443, 4.853, 6.366], [3.001, 4.612, 5.855], [2.646, 2.515, 16.539], [8.394, 4.509, 5.351], [8.338, 4.94, 8.6], [3.43, 1.327, 7.55], [1.965, 6.646, 8.835], [0.536, 7.417, 8.892], [7.662, 8.474, 15.03], [4.382, 4.26, 8.153], [9.43, 4.257, 9.569], [0.031, 8.687, 8.022], [7.431, 8.528, 7.598], [2.448, 9.532, 9.855], [4.812, 9.663, 10.973], [6.704, 10.191, 12.659], [0.649, 3.451, 6.273], [0.347, 5.81, 5.562], [7.11, 9.95, 9.977], [4.195, 2.248, 6.462], [9.213, 5.822, 5.877], [9.158, 5.789, 7.504], [5.21, 4.257, 12.072], [9.852, 1.128, 6.029], [4.961, 6.535, 10.294], [2.598, 0.875, 13.438], [8.248, 0.815, 6.202], [3.086, 7.684, 8.216], [8.273, 8.459, 6.182], [10.147, 2.132, 8.305], [3.619, 6.472, 11.235], [4.092, 3.39, 9.526], [3.798, 1.894, 9.022], [8.904, 2.308, 12.316], [3.268, 7.877, 11.929], [6.878, 7.848, 11.404], [9.202, 1.049, 22.383], [5.279, 9.885, 23.084], [2.509, 5.195, 16.364], [4.005, 2.743, 24.282], [5.478, 6.206, 22.771], [5.16, 8.141, 18.547], [9.499, 7.913, 21.867], [3.752, 4.134, 20.036], [8.484, 0.505, 17.606], [10.041, 7.814, 18.806], [2.486, 7.546, 18.286], [2.898, 7.768, 24.028], [0.078, 9.361, 16.502], [1.11, 4.419, 22.588], [5.372, 2.673, 22.741], [7.832, 1.006, 23.92], [0.441, 6.415, 22.571], [10.171, 2.999, 18.242], [4.314, 6.074, 20.205], [6.374, 1.014, 20.278], [2.658, 4.422, 23.891], [3.459, 9.723, 24.476], [8.998, 3.816, 22.086], [7.179, 6.966, 21.7], [0.04, 2.617, 22.848], [1.767, 0.871, 19.972], [6.078, 8.154, 23.573], [6.927, 5.993, 24.269], [3.864, 4.326, 22.246], [6.393, 4.391, 22.364], [3.16, 2.136, 19.299], [8.792, 9.527, 23.882], [1.204, 8.364, 23.118], [1.199, 3.698, 17.043], [10.265, 5.652, 13.956], [8.43, 7.219, 20.087], [8.613, 2.468, 16.876], [8.053, 7.628, 23.443], [10.456, 10.185, 20.38], [9.201, 2.676, 24.401], [8.125, 1.198, 15.221], [1.527, 2.752, 24.454], [1.629, 6.177, 24.332], [1.182, 0.76, 22.913], [5.846, 0.856, 18.374], [1.0, 6.372, 19.154], [9.429, 3.824, 12.683], [0.462, 2.426, 20.768], [10.29, 9.856, 22.32], [3.932, 7.796, 22.37], [7.815, 3.927, 18.269], [4.312, 2.145, 17.433], [6.216, 0.063, 24.659], [9.297, 3.444, 20.034], [5.45, 9.587, 20.924], [8.071, 1.893, 20.046], [5.278, 3.424, 13.426], [3.947, 8.183, 20.26], [10.015, 0.476, 14.828], [2.713, 9.691, 20.332], [7.964, 4.319, 23.767], [4.021, 8.038, 16.107], [6.495, 0.944, 22.355], [1.951, 4.559, 18.969], [10.401, 2.268, 15.9], [6.726, 2.758, 24.25], [9.357, 6.052, 23.779], [3.882, 0.946, 22.406], [4.083, 6.034, 24.29], [9.859, 9.808, 18.436], [2.758, 1.142, 24.052], [9.054, 9.079, 14.43], [10.199, 7.039, 15.571], [10.443, 4.681, 13.0], [3.914, 0.084, 17.035], [4.861, 5.714, 15.004], [4.552, 4.1, 18.173], [6.177, 1.19, 14.186], [7.538, 6.96, 14.495], [1.594, 0.324, 14.615], [0.08, 5.638, 17.083], [5.31, 2.653, 20.632], [1.205, 0.251, 18.193], [2.394, 9.342, 16.527], [4.113, 6.153, 17.061], [6.498, 9.419, 17.634], [7.866, 9.125, 19.346], [9.771, 5.572, 20.188], [4.09, 0.806, 14.047], [7.411, 2.342, 12.885], [7.197, 5.136, 18.08], [6.486, 5.474, 16.946], [8.051, 8.168, 16.658], [8.261, 4.002, 15.512], [1.641, 6.802, 20.935], [1.529, 7.747, 15.231], [6.629, 4.873, 14.788], [7.268, 6.109, 19.018]]}, "structure_after_r2SCAN": {"cell_angstrom": [10.5, 10.5, 30.0], "elements": "O O O Si O O O Si Si Si O O O O Si O O O O O O O O O O Si Si O O O Si Si O Si O O Si O O O Si Si Si O Si O O Si O O O O O O O O Si O Si O O Si Si O Si O Si Si O Si O O O Hf O O Hf O O Hf O O O Hf O O Hf Hf Hf O O Hf Hf O O O Hf Hf O O O O O O O Hf O Hf Hf Hf O O O O O O O Hf O O Hf O O Hf O Hf O O O Hf Hf O Hf O O O O O O O O Hf Hf O Pa B O O O Pa O O O O O Pa Pa Pa O O O O B O O O O O Pa O", "tags": "10011101101011011000001010011010111000100000101001110010001011000011011122122111111212222111221121222212211112121222111122112111111121211222212111111111111111111111111111", "positions_angstrom": [[9.995, 1.289, 13.03], [8.244, 7.063, 5.341], [1.873, 1.411, 7.16], [1.825, 3.315, 11.577], [3.969, 5.266, 12.25], [2.36, 6.207, 10.302], [1.326, 9.439, 7.429], [6.527, 6.436, 10.773], [9.913, 2.73, 9.766], [7.905, 9.722, 8.636], [1.216, 4.6, 12.36], [9.821, 8.393, 6.619], [6.506, 9.594, 15.243], [2.405, 2.348, 12.742], [4.308, 3.884, 6.549], [2.47, 10.305, 12.266], [5.32, 3.493, 10.626], [9.495, 9.501, 8.966], [7.973, 9.884, 5.426], [5.726, 4.216, 5.826], [7.394, 2.097, 5.693], [3.8, 10.243, 7.654], [5.914, 2.51, 15.974], [7.485, 3.846, 7.742], [7.433, 5.921, 9.542], [7.238, 3.66, 6.13], [0.405, 1.994, 6.909], [0.728, 2.569, 10.675], [6.556, 5.329, 12.014], [1.698, 5.361, 7.896], [6.395, 9.444, 11.314], [2.68, 9.256, 8.277], [2.86, 3.768, 10.433], [3.274, 9.361, 11.268], [8.817, 2.028, 10.72], [7.784, 0.582, 7.756], [1.443, 4.853, 6.366], [3.001, 4.612, 5.855], [2.738, 2.604, 16.503], [8.394, 4.509, 5.351], [8.338, 4.94, 8.6], [3.43, 1.327, 7.55], [1.965, 6.646, 8.835], [0.536, 7.417, 8.892], [7.747, 8.568, 14.996], [4.382, 4.26, 8.153], [9.431, 4.263, 9.57], [0.031, 8.687, 8.022], [7.431, 8.528, 7.598], [2.477, 9.53, 9.865], [4.823, 9.71, 11.034], [6.781, 10.237, 12.646], [0.649, 3.451, 6.273], [0.347, 5.81, 5.562], [7.092, 9.959, 9.961], [4.195, 2.248, 6.462], [9.213, 5.822, 5.877], [9.158, 5.789, 7.504], [5.262, 4.275, 12.064], [9.852, 1.128, 6.029], [4.974, 6.543, 10.287], [2.684, 0.901, 13.422], [8.248, 0.815, 6.202], [3.086, 7.684, 8.216], [8.273, 8.459, 6.182], [10.147, 2.132, 8.305], [3.637, 6.474, 11.234], [4.122, 3.386, 9.521], [3.798, 1.894, 9.022], [9.01, 2.358, 12.312], [3.301, 7.878, 11.941], [6.876, 7.875, 11.41], [9.258, 1.154, 22.346], [5.334, 9.991, 23.047], [2.668, 5.283, 16.414], [4.061, 2.848, 24.244], [5.534, 6.312, 22.734], [5.222, 8.266, 18.522], [9.541, 8.018, 21.815], [3.807, 4.203, 20.002], [8.534, 0.57, 17.554], [10.086, 7.88, 18.762], [2.532, 7.68, 18.214], [2.954, 7.874, 23.99], [0.158, 9.396, 16.457], [1.166, 4.524, 22.551], [5.428, 2.778, 22.704], [7.888, 1.112, 23.882], [0.496, 6.52, 22.534], [10.25, 3.101, 18.195], [4.306, 6.171, 20.056], [6.43, 1.12, 20.26], [2.714, 4.527, 23.853], [3.515, 9.829, 24.439], [9.052, 3.921, 22.038], [7.224, 7.062, 21.66], [0.096, 2.722, 22.811], [1.806, 0.967, 19.924], [6.133, 8.26, 23.536], [6.982, 6.099, 24.231], [3.92, 4.431, 22.208], [6.448, 4.497, 22.327], [3.221, 2.198, 19.247], [8.848, 9.632, 23.844], [1.26, 8.469, 23.081], [1.294, 3.796, 17.005], [10.345, 5.735, 13.922], [8.469, 7.288, 20.05], [8.693, 2.552, 16.83], [8.109, 7.733, 23.405], [10.494, 10.282, 20.326], [9.257, 2.781, 24.364], [8.232, 1.282, 15.177], [1.583, 2.857, 24.416], [1.684, 6.283, 24.295], [1.238, 0.865, 22.876], [5.903, 0.943, 18.36], [1.06, 6.465, 19.108], [9.481, 3.891, 12.676], [0.527, 2.527, 20.723], [10.345, 9.962, 22.282], [3.988, 7.901, 22.332], [7.888, 3.977, 18.25], [4.408, 2.23, 17.387], [6.272, 0.168, 24.622], [9.358, 3.526, 19.994], [5.503, 9.679, 20.891], [8.141, 1.964, 20.006], [5.394, 3.454, 13.425], [3.995, 8.298, 20.232], [10.107, 0.554, 14.828], [2.772, 9.806, 20.303], [8.02, 4.425, 23.729], [4.116, 8.12, 16.145], [6.551, 1.05, 22.317], [2.015, 4.648, 18.93], [10.493, 2.346, 15.87], [6.782, 2.864, 24.212], [9.412, 6.157, 23.741], [3.938, 1.052, 22.368], [4.139, 6.14, 24.253], [9.905, 9.862, 18.389], [2.813, 1.248, 24.015], [9.138, 9.165, 14.391], [10.281, 7.146, 15.499], [10.51, 4.735, 12.985], [4.06, 0.171, 16.893], [4.973, 5.799, 15.063], [4.651, 4.162, 18.167], [6.269, 1.263, 14.14], [7.673, 7.038, 14.482], [1.727, 0.394, 14.665], [0.198, 5.747, 16.994], [5.368, 2.752, 20.594], [1.292, 0.285, 18.144], [2.495, 9.421, 16.51], [4.23, 6.254, 17.137], [6.529, 9.542, 17.574], [7.892, 9.184, 19.248], [9.835, 5.665, 20.134], [4.207, 0.832, 13.943], [7.517, 2.349, 12.876], [7.251, 5.172, 18.085], [6.554, 5.53, 16.943], [8.097, 8.292, 16.624], [8.333, 4.095, 15.496], [1.685, 6.918, 20.885], [1.611, 7.814, 15.202], [6.711, 4.971, 14.776], [7.297, 6.123, 19.046]]}, "run_times": ["melt and quench of 2 cells with the learned potential PET-MAD, 64 runs (170 atoms): 2,174 to 5,826 s each on 4 vCPUs (AMD EPYC, Intel Xeon).", "r²SCAN relaxation, 128 runs (170 atoms): 224 to 2,794 s each on 16 vCPUs (AMD EPYC, Intel Xeon).", "HSE06 single point, 4 runs (170 atoms): 547 to 1,471 s each on 16 vCPUs (AMD EPYC, Intel Xeon)."]}